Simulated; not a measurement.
{"formula": "CuFeO2", "space_group": "R-3m", "property": "the optical frequencies, with the atoms that move in each", "method": {"name": "lattice dynamics at Γ, starting from the crystal as relaxed in B3LYP", "program": "our DFT code", "run_in": "B3LYP", "as_run": ["Our DFT code calculated the vibrations at Γ by perturbation theory in B3LYP, for the relaxed crystal, in its magnetic order and averaged over that order's domains. The force constants come from a coarser k-mesh than usual, on which soft polar vibrations come out too soft."], "in_general": "The harmonic frequencies at the zone centre of the primitive cell are calculated in the ground state's own method and magnetic order, for a metal or an insulator. They leave out the longitudinal shift, anharmonicity and the rest of the zone, so they can't show that a crystal is stable. Against 15 or more crystals' measurements, r²SCAN's and HSE06's highest frequency was typically 2 or 3% off, more if soft. Our DFT code gives the force constants, or VASP the forces on displaced atoms, from which our own scripts take them. The scripts impose the crystal's symmetry and the acoustic sum rule, and find the modes."}, "notes": ["Our DFT code calculated the vibrations at Γ by perturbation theory in B3LYP, for the relaxed crystal, in its magnetic order and averaged over that order's domains. The force constants come from a coarser k-mesh than usual, on which soft polar vibrations come out too soft."], "structure": {"cell": {"a": 3.081, "c": 17.203}, "sites": [["Cu", "3a", 0, 0, 0], ["Fe", "3b", 0, 0, 0.5], ["O", "6c", 0, 0, 0.1076]], "relaxed_in": "B3LYP", "starting_structure": "a measured one from the Crystallography Open Database"}, "values": {"lowest_optical_vibration_at_Γ_in_cm⁻¹": 122, "highest_vibration_at_Γ_without_the_longitudinal_shift_in_cm⁻¹": 672}, "notes_on_the_results": {"notes": ["Optical vibrations at Γ in cm⁻¹, each with the element that has the largest share of its kinetic energy: 122 (×2, 53% Cu), 291 (×2, 77% O), 321 (59% Fe), 331 (×2, 100% O), 588 (77% O), 672 (100% O). In a polar crystal these are the transverse frequencies.", "Each element's frequency in cm⁻¹, if one of its atoms moved in every primitive cell, all in step, with the other atoms held, as a root mean square over sites and directions: Cu 209, Fe 199 and O 422. That leaves out the forces between an atom and its own copies, the nearest 3.1 Å away, so an atom that moved alone could be far faster. The root mean square of all the frequencies at Γ, with the three acoustic ones as zero, is 332 cm⁻¹."]}, "run_times": {"this_calculation": ["Our DFT code, B3LYP DFPT Γ-point phonons with their ground state (16 atoms, 30 k-points, spin-polarised): 30 min on 32 vCPUs (AMD EPYC)."]}}